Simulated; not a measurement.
{"formula": "Rb6Cl5", "space_group": "C2/m", "property": "band gap", "method": {"name": "HSE06, without phonons or spin–orbit coupling", "program": "dft", "known_error": "We have no test on such magnets, and in our tests on 44 magnetic insulators of 3d metals HSE06 missed the measured gap by 0.7 eV on average."}, "notes": ["Whether the gap is direct is judged in the zone of the magnetic cell, which is twice as large as the crystal's primitive cell and folds its bands.", "The remaining notes are on the crystal's structure and ground state.", "r²SCAN+rVV10 can choose the wrong magnetic order, or give one to a crystal that really has none."], "values": {"band_gap_eV": 0.72, "gap_type": "indirect", "least_direct_gap_eV": 0.95}, "structure": {"cell": {"a": 8.063, "b": 13.963, "c": 8.063, "beta": 109.5}, "sites": [["Rb", "4i", 0.2481, 0, 0.7521], ["Rb", "8j", 0.2486, 0.1678, 0.2492], ["Cl", "2a", 0, 0, 0], ["Cl", "4g", 0, 0.3329, 0], ["Cl", "4h", 0, 0.1665, 0.5]], "relaxed_in": "r²SCAN+rVV10", "starting_structure": "a calculated one from the Alexandria database"}, "ground_state": {"method": "r²SCAN+rVV10", "program": "dft", "energy_above_hull_meV_per_atom": 35, "band_gap_eV": 0.66, "magnetic_order": "antiferromagnetic"}, "notes_on_the_results": {"notes": ["The remaining notes are on the crystal's structure and ground state.", "Each spin is spread over several atoms or lies between them. The spin density's absolute value adds up to 0.93 μB per formula unit, and the moments within atomic spheres, without their signs, to 0.10. The state that counts as parallel spins has a net moment of 1.00 μB per formula unit."]}, "run_times": {"this_property": ["HSE06 single point with band energies (22 atoms, 8 k-points, bands at 2 k-points, spin-polarised): 70 s on 32 vCPUs (Intel Xeon)."]}}